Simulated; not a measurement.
{"property": "binding energies and charge levels of a defect pair", "host": "bulk 2H-MoS₂", "formula": "MoS2", "space_group": "P6_3/mmc", "defect": "N on a site of S next to Re on a site of Mo", "symbol": "N_S–Re_Mo", "method": "The defects' values and the gaps are calculated by DFT, and not measured. The main ones are the hybrid HSE06's, with r²SCAN's beside them where those were obtained. The program is the DFT code, a plane-wave PAW code, at 420 eV, with one mean-value k-point in each supercell. In every functional the cell is held at the measured lattice, and the host's sites and the distances between them are r²SCAN's. At each charge r²SCAN relaxed many starts in the small cell (sites, bonds made or broken, spins and random moves), and the best of those in the main cell. HSE06 then relaxed the best few at the charges that might be stable, with further starts where a carrier might settle on one atom. Charged cells have Kumagai and Oba's correction (Phys. Rev. B 89, 195205), by our own code, with the static permittivity. Band edges are the perfect crystal's in the same functional, a hybrid's from a coarse mesh plus r²SCAN's change to a fine one, and they aren't shifted to the measured gap. A hybrid's band edges have the atoms where its own relaxed perfect supercell has them. As a check of the size, r²SCAN's lowest structures were relaxed again in the large cell. There is no spin–orbit coupling, dispersion term or vibrational energy. Each run's spin is collinear and fixed. Open shells with no net spin were tried only on dangling bonds in a covalent crystal, or where some moments had turned over by themselves. Holes on separate anions were mostly tried only with parallel spins, so their net spin is undecided.", "known_error": "Against 60 measured levels of pairs, most of them in Si and none a deep one in an oxide, this method's HSE06 missed by 0.09 eV on average and by at most 0.42, so close levels or spins may be in the wrong order, and 14 of the 60 came out metastable or at or beyond a band's edge. Against 18 measured binding energies HSE06 missed by 0.21 eV on average and by at most 0.74, nearly always binding too strongly. Other functionals' values weren't checked against measurements. Levels in wide-gap oxides and nitrides are probably less sure, since they move with the share of exact exchange. The large cell moved about 95% of r²SCAN's levels and bindings by 0.09 eV or less, though it tends to move a layered host's further. Searching 61 defects again, with three times the random moves, found a lower state in HSE06 for 5 of them, by 0.2 to 0.5 eV, and at 7 of 183 stable charges.", "definitions": "The two parts are nearest neighbours of their kinds of site, and an interstitial lies beside its partner or on an atom beside it. A binding energy is the separate parts' energy less the pair's, so it's positive where they attract. At a fixed charge the parts share it in the cheapest way that their counted states allow, which may leave a hole (h⁺) or an electron (e⁻) to the crystal. At a given Fermi level each has its own stable charge, and electrons come and go at that level. A neutral defect is the lowest of its neutral state and its charged ones with their carriers given to the crystal, at the band's edge or self-trapped. Each charge has the lowest sites, shape and spin that were found for it, so a level may join states on unlike sites. Levels are thermodynamic. Stable charges, structures and unlabelled values are HSE06's. A level at or just beyond an edge is of a localised state, and may lie inside the real gap, above all where HSE06's is too narrow. Another functional's values are for the same charges, from its own valence band, and may lie outside its own gap. They're left out where no such state was obtained in it, or its lowest isn't counted. A state isn't counted if a carrier has over 30% of its weight spread on the far half of the atoms, so shallow, hydrogen-like levels are missing, and such a donor or acceptor shows as charged across the gap. Nor is one in which the host breaks down at an extreme charge, by joining its anions with more holes than the parts bring or by further atoms leaving their sites, though most that have a milder charge's shape do count, as do most pairs with v_O at +2. Such states weren't searched in full. A state's energy is its cell's less the perfect cell's, with its electrons exchanged at the valence band's top and no reservoir for its atoms. Its nearest atoms are in Å from its middle. An atom's moment is the spin in its share of the cell, which can be a neighbour's dangling bond's. A small v is a vacancy.", "notes_with_values_in_HSE06_unless_they_name_another_method": ["Some of these results are doubtful; see the notes after them."], "band_gap_eV": {"HSE06": 1.33, "r2SCAN": 1.0}, "binding_energies": {"at_fixed_charge": [{"reaction": "N_S(-1) + Re_Mo(+1) → N_S–Re_Mo(0)", "binding_eV": {"HSE06": 0.53, "r2SCAN": 0.5, "r2SCAN_in_the_large_cell": 0.47}}], "by_fermi_level_in_HSE06": [{"fermi_level": "the valence band's top", "reaction": "N_S(0) + Re_Mo(+1) + e⁻ → N_S–Re_Mo(0)", "binding_eV": {"HSE06": 0.29}}, {"fermi_level": "mid-gap", "reaction": "N_S(-1) + Re_Mo(+1) → N_S–Re_Mo(0)", "binding_eV": {"HSE06": 0.53}}, {"fermi_level": "the conduction band's bottom", "reaction": "N_S(-1) + Re_Mo(0) → N_S–Re_Mo(0) + e⁻", "binding_eV": {"HSE06": 0.16}}], "between_neutral_defects_in_HSE06": {"binding_eV": {"HSE06": 1.25}, "with_their_carriers_in_the_crystal": []}, "further_apart_in_r2SCAN": {"charge": 0, "about": "Some pairings beyond nearest neighbours, on the nearest pair's kinds of site, each relaxed once at its spin, with no search. A negative energy means that it's bound more strongly.", "pairings": [{"sites_apart_Å": 3.98, "energy_above_the_nearest_pair_eV": {"r2SCAN": 0.1}}, {"sites_apart_Å": 4.61, "energy_above_the_nearest_pair_eV": {"r2SCAN": 0.33}}, {"sites_apart_Å": 5.08, "energy_above_the_nearest_pair_eV": {"r2SCAN": 0.1}}, {"sites_apart_Å": 5.08, "energy_above_the_nearest_pair_eV": {"r2SCAN": 0.11}}, {"sites_apart_Å": 5.08, "energy_above_the_nearest_pair_eV": {"r2SCAN": 0.12}}]}}, "stable_charges_in_HSE06": [0], "charge_transition_levels": [], "parts_alone": {"N_S": {"stable_charges_in_HSE06": [0, -1], "charge_transition_levels": [{"transition": "(0/-1)", "above_valence_band_eV": {"HSE06": 0.24, "r2SCAN": 0.12, "r2SCAN_in_the_large_cell": 0.11}, "below_conduction_band_in_HSE06_eV": 1.09}]}, "Re_Mo": {"stable_charges_in_HSE06": [1, 0], "charge_transition_levels": [{"transition": "(+1/0)", "above_valence_band_eV": {"HSE06": 0.96, "r2SCAN": 0.81, "r2SCAN_in_the_large_cell": 0.82}, "below_conduction_band_in_HSE06_eV": 0.36}], "levels_at_or_just_beyond_an_edge_in_HSE06": [{"transition": "(0/-1)", "above_valence_band_eV": {"HSE06": 1.4, "r2SCAN": 1.12, "r2SCAN_in_the_large_cell": 1.13}, "below_conduction_band_in_HSE06_eV": -0.07}]}}, "states": [{"method": "HSE06", "charge": 0, "stable_for_fermi_levels_eV": [0.0, 1.33], "net_spin_μB": 0, "structure": "One N lies 0.55 Å from a 3-fold site of S, with 1 Re at 2.00 Å and 2 Mo at 2.02 Å. One Re lies on a 6-fold site of Mo, with 1 N at 2.00 Å, 5 S at 2.37 to 2.39 Å and 2 Mo at 2.97 to 2.98 Å. Those two atoms are 2.00 Å apart.", "energy_eV": {"HSE06": -5389.672}, "of_which_Kumagai_Oba_correction_eV": 0, "nearest_atoms": ["N 0.74 -0.42 -0.52", "Re -0.74 0.42 0.52", "Mo 0.74 -2.16 0.52", "Mo 2.24 0.43 0.52", "S 0.74 -0.43 2.17", "S -0.82 2.27 2.01", "S -2.38 -0.42 2.01", "S -0.80 2.22 -1.04", "S -2.33 -0.42 -1.04", "Mo 0.76 3.21 0.48", "Mo -2.40 -2.26 0.48", "S 2.32 2.26 -1.06", "S -0.80 -3.14 -1.05", "S 2.30 -3.12 -1.05", "S 3.86 -0.42 -1.05", "Mo -2.41 3.20 0.47", "Mo -3.98 0.48 0.47"]}], "search": {"charges_tried": [-2, -1, 0, 1, 2], "r2SCAN_relaxations_in_the_small_cell": 182, "r2SCAN_relaxations_in_the_main_cell": 6, "HSE06_relaxations": 1}, "host_crystal": {"lattice": "measured (Physical Review B 65, 0921051, 2002), with the atoms relaxed in r²SCAN", "primitive_cell_Å": ["3.1690 0.0000 0.0000", "-1.5845 2.7444 0.0000", "0.0000 0.0000 12.3240"], "atoms_Å": ["Mo 0.0000 1.8296 3.0810", "Mo 1.5845 0.9148 9.2430", "S 0.0000 1.8296 7.6898", "S 1.5845 0.9148 4.6342", "S 1.5845 0.9148 1.5278", "S 0.0000 1.8296 10.7962"], "static_permittivity_in_r2SCAN_xx_yy_zz": [14.9, 14.9, 6.0], "supercells": {"small": {"atoms": 72, "nearest_image_Å": 11}, "main": {"atoms": 120, "nearest_image_Å": 12.7, "matrix": [[4, 0, 0], [0, -1, -1], [3, 5, 0]], "k_point": [0.23, 0.27, 0.25]}, "large": {"atoms": 240, "nearest_image_Å": 17.6}}}, "notes_on_the_results": {"notes_with_values_in_HSE06_unless_they_name_another_method": ["HSE06's donor level of Re_Mo is probably too deep, since a review's effective-mass estimate (Krasheninnikov and others, Beilstein J. Nanotechnol. 17, 454) is 0.1 to 0.2 eV for the ionisation of such dopants in bulk crystals like MoS₂."]}, "run_times": ["search of many r²SCAN relaxations, four at a time, in the small cell, 9 runs (72 atoms): 860 to 1,662 s each on 16 vCPUs (AMD EPYC).", "r²SCAN relaxation, in the main cell, 13 runs: 55 to 244 s each on 8 vCPUs (AMD EPYC).", "HSE06 band edges, in the primitive cell (6 atoms): 14 s on 32 vCPUs (AMD EPYC).", "r²SCAN band edges, in the primitive cell, 2 runs (6 atoms): 10 s each on 32 vCPUs (AMD EPYC).", "HSE06 relaxation, in the main cell, 2 runs: 6 to 7 s each on one H100.", "r²SCAN relaxation, in the large cell: 50 s on 32 vCPUs (AMD EPYC).", "r²SCAN relaxation, in the large cell: 6 s on one H100.", "HSE06 band edges, in the primitive cell (6 atoms): 107 s on 16 vCPUs (Intel Xeon)."]}